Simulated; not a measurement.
{"formula": "BeGa2I4", "space_group": "Cm", "property": "spin–orbit splittings at the band edges", "method": {"name": "r²SCAN with spin–orbit coupling", "program": "dft", "known_error": "In our tests on 11 semiconductors with no atom heavier than tellurium, r²SCAN's split-off energies were typically 5% under the measured ones (in Carrier and Wei, arXiv:cond-mat/0403409), while its gaps are usually too narrow, and its spin splittings have had only one test against measurement (Sakano et al., arXiv:1205.3005)."}, "notes": ["The bands, and so the gap, were made self-consistent with spin–orbit coupling, with no atom moved.", "Coordinates of k are in the reciprocal axes of the conventional cell.", "The remaining notes are on the crystal's structure and ground state.", "The gap of a halide in r²SCAN+rVV10 is typically 25 to 35% too narrow, by our tests."], "caution": "The crystal's structure or ground state is in some doubt; see the notes after the results.", "values": {"r²SCAN_gap_without_the_coupling_eV": 2.37, "r²SCAN_gap_with_the_coupling_eV": 2.3, "valence_top_at": "near k = (0.95, 0.01, 0)", "conduction_bottom_at": "near k = (0.17, 0.01, 0.22)", "valence_spin_splitting_meV": 41, "valence_spin_splitting_coefficient_α_eV_Å": 0.62, "conduction_spin_splitting_meV": 5}, "structure": {"cell": {"a": 9.223, "b": 8.288, "c": 6.713, "beta": 110.69}, "sites": [["Be", "2a", 0, 0, 0], ["Ga", "4b", 0.1426, 0.2834, 0.4412], ["I", "2a", 0.2697, 0, 0.2522], ["I", "2a", 0.8518, 0, 0.2372], ["I", "4b", 0.4582, 0.2507, 0.811]], "relaxed_in": "r²SCAN+rVV10", "starting_structure": "a calculated one from the Alexandria database"}, "ground_state": {"method": "r²SCAN+rVV10", "program": "dft", "energy_above_hull_meV_per_atom": 102, "magnetic_order": "none"}, "notes_on_the_results": {"notes": ["Without the coupling, neither edge is a threefold level that lies clear of the other bands, so no split-off energy is given.", "Spins at the valence edge: the band's two branches lie 41 meV apart. The edge lies 0.037 Å⁻¹ from the zone-boundary point k = (1, 0, 0), where time reversal makes them meet, and 10 meV higher than the band there. Near that point they part by 2αk, with a linear coefficient α of 0.62 eV Å along [1 0 0], 0.37 along [0 1 0], and next to nothing at right angles to both. The spins mix Rashba's pattern with Dresselhaus's. Their component along any one axis makes up at most 74% of their squared length, with each direction of k weighted by its splitting squared. Rashba's pattern makes up 74% of the spins' squared length, with the same weights.", "Spins at the conduction edge: the band's two branches lie 5.4 meV apart. The edge is a valley away from the k-points at which time reversal makes them meet, so it has no linear coefficient. Of such points the band comes nearest to the edge at Γ, 123 meV higher, near which its branches part by 2αk, with α of 0.21 eV Å along [0 1 0], 0.10 roughly along [1 0 −3], and next to nothing at right angles to both.", "The remaining notes are on the crystal's structure and ground state.", "The crystal's relaxation moved far from the starting structure."]}, "run_times": {"this_property": ["r²SCAN single point, 2 runs (7 atoms): 18 s (45 k-points) and 31 s (180 k-points) on 4 vCPUs (Intel Xeon).", "r²SCAN single point with band energies, 3 runs (7 atoms, 45 k-points): from 21 s (bands at 25 k-points) to 45 s (bands at 106 k-points) on 4 vCPUs (Intel Xeon), summing to 92 s.", "r²SCAN+SOC single point with band energies (7 atoms, 45 k-points, with a search for the band edges over many further k-points): 64 s on 16 vCPUs (Intel Xeon).", "Together these used 26 vCPU-minutes."]}}